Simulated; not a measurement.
{"formula": "BaHfN2", "space_group": "P4/nmm", "property": "vacancy", "of": {"defect": "N vacancy", "site": ["N", "2c", 0.25, 0.25, 0.679], "charge": 0}, "method": {"name": "r²SCAN supercell, relaxed in a fixed cell", "program": "dft", "known_error": "In 25 pure metals the vacancy's energy was 0.3 eV from the measured one on average and up to 1.1 eV off, and five vacancies other than O's in compounds with a gap were 0.2 to 1.1 eV too low; no alloy or metallic compound was checked, and of magnetic compounds only two oxides, whose O vacancies were 0.3 and 0.9 eV too high."}, "notes": ["It is in a supercell of 64 atoms that repeats every 11.7 Å.", "In the compound the chemical potential of N is at most its element's, and wherever it is lower, the vacancy costs less by as much.", "This functional tends to spread electrons that may really be localised, with a distortion and a deep level, and no starting structure was made to localise a single one.", "Only the neutral defect was calculated, though in a crystal with a gap a charged one may cost less.", "An element's sites are numbered in the order in which the structure lists them.", "The values leave out spin–orbit coupling.", "The remaining notes are on the crystal's structure and ground state.", "The gap in r²SCAN is typically 20 to 30% too narrow, by our tests."], "caution": "Some of these results are doubtful; see the notes after them.", "values": {"formation_energy_with_its_atom_put_in_its_element_eV": 3.6, "the_same_with_no_atom_moved_eV": 4.03, "element_as": "N₂ molecules", "change_of_net_moment_muB": null}, "structure": {"origin_choice": 2, "cell": {"a": 4.132, "c": 8.394}, "sites": [["Ba", "2c", 0.25, 0.25, 0.3486], ["Hf", "2c", 0.25, 0.25, 0.9145], ["N", "2a", 0.75, 0.25, 0], ["N", "2c", 0.25, 0.25, 0.679]], "relaxed_in": "r²SCAN", "starting_structure": "a calculated one from the Materials Project"}, "ground_state": {"method": "r²SCAN", "program": "dft", "energy_above_hull_meV_per_atom": 0, "magnetic_order": "none"}, "notes_on_the_results": {"notes": ["Of the sites that DFT relaxed, the cheapest is N2.", "Relaxing moves the nearest atom, Hf, by 0.14 Å outwards.", "It has no moment in this cell, where both spins share an odd number of electrons equally, though a lone vacancy would have at least one unpaired. The crystal's gap in r²SCAN is 1.67 eV, and the vacancy leaves 2.0 electrons in it, about 0.7 eV above the valence band, and 1.0 electrons in the conduction band or near it. Electrons or holes crowd the band of so small a cell, and an estimate of that, 0.26 eV, has been taken off the energy. Even so, the vacancy's energy can lie 0.5 eV from a lone one's.", "A learned potential (PET-OMat) gave DFT its first guesses, and found no other low minimum by pushing the atoms around this vacancy. Also relaxed: N1, 0.80 eV higher (its largest move is Hf's 0.07 Å and its highest filled level lies about 1.8 eV above the valence band)."]}, "run_times": {"this_property": ["The learned potential PET-OMat, relaxations of a supercell with a vacancy (63 atoms, 2 defect positions): 40 s on 16 vCPUs (AMD EPYC).", "r²SCAN relaxation in a fixed cell, 3 runs (2×2×2 k-mesh): from 51 s (63 atoms, 5 steps) to 65 s (64 atoms, 4 steps) on 4 vCPUs (Intel Xeon 6975P-C), summing to 2.8 min.", "r²SCAN single point, 9 runs: from 8 s (8 atoms, 128 k-points) to 1.8 min (63 atoms, 2×2×2 k-mesh, spin-polarised) on 4 vCPUs, summing to 9.3 min.", "Together these used 59 vCPU-minutes.", "Its runs, timed or not, include those on the perfect crystal, but not any shared ones behind its element's energy."]}}